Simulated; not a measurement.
{"formula": "Sr3Nb2VO9", "space_group": "P-3m1", "property": "band gap", "method": {"name": "HSE06, without phonons or spin–orbit coupling", "program": "dft", "known_error": "In our tests on seven magnetic oxides of Ti or V, HSE06's gap was 0.9 to 2.2 eV wider than the measured one."}, "notes": ["Whether the gap is direct is judged in the zone of the magnetic cell, which is twice as large as the crystal's primitive cell and folds its bands.", "HSE06 can hold up moments and open a false gap in a compound that is really a metal, as many with one d electron or a mixed valence are.", "The remaining notes are on the crystal's structure and ground state.", "r²SCAN+U can choose the wrong magnetic order, or give one to a crystal that really has none."], "caution": "The crystal's structure or ground state is in some doubt; see the notes after the results.", "values": {"band_gap_eV": 1.05, "gap_type": "indirect", "least_direct_gap_eV": 1.26, "sizes_of_the_largest_moments_within_atomic_spheres_μB": {"V": 1.89}}, "structure": {"cell": {"a": 5.658, "c": 6.946}, "sites": [["Sr", "1a", 0, 0, 0], ["Sr", "2d", "1/3", "2/3", 0.3351], ["Nb", "2d", "1/3", "2/3", 0.8219], ["V", "1b", 0, 0, 0.5], ["O", "3e", 0.5, 0, 0], ["O", "6i", 0.1685, 0.8315, 0.6701]], "relaxed_in": "r²SCAN+U (U = 1 eV on V)", "starting_structure": "a calculated one from the Alexandria database"}, "ground_state": {"method": "r²SCAN+U", "program": "dft", "energy_above_hull_meV_per_atom": 0, "band_gap_eV": 0.53, "magnetic_order": "antiferromagnetic"}, "notes_on_the_results": {"notes": ["The remaining notes are on the crystal's structure and ground state.", "A non-collinear magnetic order, of which none was calculated, is likely to be lower."]}, "run_times": {"this_property": ["HSE06 single point with band energies (30 atoms, 18 k-points, bands at 10 k-points, spin-polarised): 1.8 min on 16 vCPUs (AMD EPYC)."]}}